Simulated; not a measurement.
{"formula": "Ba2SbTe5", "space_group": "I4mm", "property": "electric field gradients and quadrupole couplings", "method": {"name": "r²SCAN+rVV10", "program": "dft", "known_error": "In our tests on 74 crystals, 83 quadrupole couplings of various elements lay typically 10% from the measured ones, and within 25% four times in five, though small ones can be far off."}, "notes": ["The gradients are for atoms at rest. Vzz is the tensor's principal value of largest size. A coupling is the size of eQVzz/h, for the isotope's tabulated quadrupole moment Q (Stone, IAEA, INDC(NDS)-0833, 2021). A site's number counts its element's sites in the structure's order.", "Spin–orbit coupling is left out, which can move the gradients at and beside Sb and Te. In our tests it moved some heavy elements' by next to nothing, and Bi's in Bi₂Se₃ by over half."], "caution": "Some of these results are doubtful; see the notes after them.", "structure": {"cell": {"a": 8.318, "c": 8.699}, "sites": [["Ba", "4b", 0, 0.5, 0], ["Sb", "2a", 0, 0, 0.1782], ["Te", "2a", 0, 0, 0.8322], ["Te", "8c", 0.2456, 0.2456, 0.2516]], "relaxed_in": "r²SCAN+rVV10", "starting_structure": "a calculated one from the Alexandria database"}, "values": {"sites": {"Ba": {"Vzz_1e21_V_per_m2": 1.41, "asymmetry": 0.78, "isotope": "137Ba", "quadrupole_coupling_size_MHz": 8.05, "highest_NQR_line_MHz": 4.42}, "Sb": {"Vzz_1e21_V_per_m2": 15.3, "asymmetry": 0.0, "Vzz_axis": "along c (towards a neighbouring Te)", "isotope": "121Sb", "quadrupole_coupling_size_MHz": 201, "highest_NQR_line_MHz": 60.3}, "Te1": {"Vzz_1e21_V_per_m2": -3.68, "asymmetry": 0.0}, "Te2": {"Vzz_1e21_V_per_m2": 64.7, "asymmetry": 0.02}}}, "ground_state": {"method": "r²SCAN+rVV10", "program": "dft", "energy_above_hull_meV_per_atom": 110, "magnetic_order": "none"}, "notes_on_the_results": {"notes": ["By Löwdin's projections, Sb's p orbital along the axis of Vzz holds 0.92 electrons, and the two across it 1.02 each on average. These counts move charge from anions to cations, so they compare only between sites with like neighbours, and to about 0.03 electron. In our tests an imbalance of under 0.2 electron followed the gradient poorly.", "At Ba, Te1 and Te2, a coarser mesh of k-points may change the gradient by up to a quarter, or by 0.04 × 10²¹ V/m² where it is small."]}, "run_times": {"this_property": ["r²SCAN+rVV10 single point with electric field gradients, 2 runs (8 atoms): 10 s (9×9×9 k-mesh) and 26 s (11×11×11 k-mesh) on 16 vCPUs.", "r²SCAN+rVV10 single point (8 atoms, 7×7×7 k-mesh): 42 s on 4 vCPUs (AMD EPYC).", "Together these used 12 vCPU-minutes."]}}